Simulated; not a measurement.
{"formula": "NbIrAl2", "space_group": "P4/mmm", "property": "orbital make-up of the electronic states", "method": {"name": "r²SCAN, with Löwdin's projections of the states", "program": "our DFT code", "known_error": "In our tests on 61 crystals, our DFT code and VASP agreed within 0.05 eV on a centre and 1 point on a share nine times in ten, but another choice of orbitals often changes a share by 10 to 60% of itself, and typically moves a centre by 0.1 eV, or by 0.3 for an early metal's d and 0.7 for a metal's p."}, "notes": ["Our DFT code projects the states on free atoms' orbitals, made orthogonal by Löwdin's method, and our own script averages over energy, so counts and shares are approximate.", "A shell's centre is the mean energy of the middle 80% of its filled states, over all its element's atoms, and its marks are the means around their 10% and 90% points. Its count includes its share of the bonds, so a formally empty shell has one too.", "Energies are from the Fermi level, and states are counted down to −12 eV, or −17 for Nb 4d and Al 3p. A shell may have gaps between its marks, so its centre is a mean and needn't be a level. Weight in a distant band can pull a mark far out, and the centre too.", "Densities of states are of both spins, and are converged to about 5%, except beside narrow peaks and in dips. Those at the Fermi level are averaged over about 0.1 eV, so beside a steep edge they take in its tail.", "The rest of the states lies in shells that aren't named, such as most elements' outer s, or in no orbital, as between the atoms. Most metals' empty p shells aren't projected on, so their neighbours' counts and shares take in part of that weight.", "These states are calculated without spin–orbit coupling, which would split Ir 5d."], "values": {"filled_shells": {"Nb 4d": {"electrons_per_atom": 4.4, "centre_eV": -2.28, "lower_mark_eV": -5.0, "upper_mark_eV": -0.7}, "Ir 5d": {"electrons_per_atom": 8.2, "centre_eV": -3.84, "lower_mark_eV": -6.6, "upper_mark_eV": -1.8}, "Al 3p": {"electrons_per_atom": 2.1, "centre_eV": -4.36, "lower_mark_eV": -8.2, "upper_mark_eV": -1.4}}, "states_at_the_fermi_level_per_eV_per_atom": 0.26, "mean_states_per_eV_per_atom_in_ranges_from_the_fermi_level": {"−1.5 to 0 eV": 0.43, "−0.3 to 0 eV": 0.24, "0 to 0.3 eV": 0.27, "0 to 1.5 eV": 0.54}, "shares_at_the_fermi_level_percent": {"Nb 4d": 60, "Al 3p": 16, "Ir 5d": 15, "the rest": 9}, "states_at_the_fermi_level_per_eV_per_atom_of_its_element": {"Nb 4d": 0.62, "Ir 5d": 0.15, "Al 3p": 0.086}}, "structure": {"cell": {"a": 2.934, "c": 6.979}, "sites": [["Nb", "1a", 0, 0, 0], ["Ir", "1b", 0, 0, 0.5], ["Al", "2h", 0.5, 0.5, 0.2819]], "relaxed_in": "r²SCAN", "starting_structure": "a calculated one from the Alexandria database"}, "ground_state": {"method": "r²SCAN", "program": "our DFT code", "energy_above_hull_meV_per_atom": 70, "magnetic_order": "none"}, "notes_on_the_results": {"notes": ["Within 1.5 eV of the Fermi level the density of states, per eV and atom and averaged over about 0.1 eV, is highest (1.03) at +1.25 eV. Within 1.5 eV of the Fermi level it is lowest (0.23) at −0.25 eV."]}, "run_times": {"this_property": ["Our DFT code, r²SCAN single point with density of states (4 atoms, 720 k-points, 4,840-point k-mesh for the density of states): 17 s on 4 vCPUs (AMD EPYC)."]}}